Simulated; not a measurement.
{"formula": "K2ZnNiF6", "space_group": "Fm-3m", "property": "refractive index and optical absorption", "method": {"name": "r²SCAN+U by independent particles, moved to HSE06's gap, without excitons, local fields, phonons or spin–orbit coupling", "program": "dft", "known_error": "We have no test on magnets, and in our tests on 54 other crystals with direct gaps over 1.2 eV, it missed the refractive index measured below the gap by 3% on average."}, "notes": ["In a magnet one shift for all transitions is crude, and those within an ion's own shell, which colour many such crystals, are missing. Its magnetic order, with its orbitals, has less symmetry than the given structure, and so adds to any difference between polarisations. Domains, or warmth, would average that part out.", "The onsets share the error of HSE06's gap. In our tests on 44 magnetic insulators of 3d metals, HSE06 missed the measured gap, mostly an edge of absorption, by 0.7 eV on average, and was usually too wide.", "The remaining notes are on the crystal's structure and ground state.", "In our tests on five chlorides and bromides, the gap in r²SCAN with a U was up to 1.5 eV too narrow. We have tested no fluoride, whose gap may be several eV too narrow.", "r²SCAN+U can choose the wrong magnetic order, or give one to a crystal that really has none."], "caution": "The crystal's structure or ground state is in some doubt; see the notes after the results.", "structure": {"cell": {"a": 8.056}, "sites": [["K", "8c", 0.25, 0.25, 0.25], ["Zn", "4a", 0, 0, 0], ["Ni", "4b", 0.5, 0.5, 0.5], ["F", "24e", 0.2509, 0, 0]], "relaxed_in": "r²SCAN+U (U = 2.4 eV on Ni)", "starting_structure": "a calculated one from the Alexandria database"}, "values": {"refractive_index_at_long_wavelengths": 1.49, "electronic_permittivity": 2.22, "refractive_index_at_589_nm": 1.5, "abbe_number": 84, "onset_of_direct_absorption_at_1_per_μm_eV": 6.55, "onset_above_band_gap_eV": 0.49, "onset_of_direct_absorption_at_10_per_μm_eV": 7.16, "direct_absorption_at_589_nm_per_μm": 0, "efficiency_of_an_ideal_solar_cell_0.5_μm_thick_by_direct_absorption_percent": 0.0}, "ground_state": {"method": "r²SCAN+U", "program": "dft", "energy_above_hull_meV_per_atom": 3, "magnetic_order": "antiferromagnetic"}, "notes_on_the_results": {"notes": ["Every transition is moved up by 1.48 eV, which makes the least direct gap 6.21 eV, as in HSE06. The band gap in HSE06 is 6.07 eV, and without phonons nothing is absorbed between the two.", "The transition across r²SCAN+U's least direct gap is forbidden or nearly so: its Kane energy 2|p|²/m is under 0.01 eV. No transition at that point up to 3.0 eV higher has a mean Kane energy of 1 eV.", "Direct absorption that is under 1 per μm, but can still matter in a thick piece, begins at the least direct gap of 6.21 eV.", "The polarisations' onsets lie close together: their spread, from where one reaches 1 per μm to where all do, is 0.04 eV.", "Up to 13 eV, the mean ε₂, smoothed by 0.1 eV, has 5 peaks, of which the lowest in energy and the most prominent are 0.39 at 7.2 eV, 1.1 at 7.7 eV, 0.98 at 9.7 eV and 1.3 at 11.5 eV.", "The remaining notes are on the crystal's structure and ground state.", "In rougher runs, whose k-points may differ, another magnetic order lies only 1.0 meV per Ni above the one that is given, and has a gap in r²SCAN+U that is about 0.4 eV wider."]}, "run_times": {"this_property": ["HSE06 single point (20 atoms, 32 k-points, spin-polarised): 20 s on 16 vCPUs (AMD EPYC).", "r²SCAN+U single point with independent-particle optics (20 atoms, 216 k-points, 158 bands, k·p interpolation between the k-points, spin-polarised): 50 s on 16 vCPUs (AMD EPYC).", "r²SCAN+U single point with independent-particle optics (20 atoms, 216 k-points, 1 k-point for the optics, 47 empty bands, spin-polarised): 25 s on 16 vCPUs (AMD EPYC).", "Together these used 25 vCPU-minutes."]}}